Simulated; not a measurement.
{"formula": "FeRh5Ga4", "space_group": "P4/mmm", "property": "magnetic moments under pressure", "method": {"name": "r²SCAN, from cells of slightly less and more volume with the shape and atoms relaxed, at 0 K", "program": "dft", "known_error": "In our tests of r²SCAN on three strongly magnetic metals, the net moment's fall with pressure was within 12% of the measured one in two of them, but three times too small in YFe₂, and in 29 crystals whose d ln m/d ln V was 1 or more, another meta-GGA found no magnetic order in half, and typically differed by a factor of two in the rest."}, "notes": ["The remaining notes are on the crystal's structure and ground state.", "r²SCAN puts the magnetic metals Cr, Fe and Co too low in energy beside many of their compounds, so one that has been made can seem unstable, most of all where that element is among its competing phases.", "r²SCAN can give a metal moments that are too large, or that the real one lacks, and can choose the wrong order."], "values": {"log_moment_slope_with_log_volume": 0.42, "hydrostatic_bulk_modulus_GPa": 212}, "structure": {"cell": {"a": 3, "c": 14.984}, "sites": [["Fe", "1a", 0, 0, 0], ["Rh", "1d", 0.5, 0.5, 0.5], ["Rh", "2h", 0.5, 0.5, 0.1005], ["Rh", "2h", 0.5, 0.5, 0.3004], ["Ga", "2g", 0, 0, 0.1979], ["Ga", "2g", 0, 0, 0.3995]], "relaxed_in": "r²SCAN", "starting_structure": "a calculated one from the Alexandria database"}, "ground_state": {"method": "r²SCAN", "program": "dft", "energy_above_hull_meV_per_atom": 17, "magnetic_order": "antiferromagnetic"}, "notes_on_the_results": {"notes": ["With 2% less and more volume (steps of 0.02 in ln V), and the shape and atoms relaxed, in the same magnetic order, the pressure changes by +4.44 and −4.04 GPa, which is a bulk modulus of 212 GPa. Each 1% of volume changes a by 0.33% and c by 0.34%.", "The integral of the spin density's size, which is 0.48 μB per atom, changes by −0.83% when squeezed and by +0.83% when stretched, so d ln m/d ln V is 0.42."]}, "run_times": {"this_property": ["r²SCAN relaxation in a fixed cell, 5 runs (20 atoms, 324 k-points, spin-polarised): from 27 s (2 steps) to 58 s (4 steps) on 16 vCPUs (AMD EPYC), summing to 3.7 min."]}}